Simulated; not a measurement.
{"formula": "LaRh4Ge6", "space_group": "I-42m", "property": "Bader charges", "method": {"name": "r²SCAN, with Bader's analysis of the density", "program": "our DFT code", "known_error": "In our tests on over 100 crystals, our DFT code's and VASP's mean charges of an element differed by 0.01 e in the median, and by about 0.3 e at most, in perchlorates, where our DFT code's match a calculation with all the electrons."}, "notes": ["Sites are numbered by element in the order of the structure's list, and are given only where an element's atoms differ by 0.05 e or more.", "A Bader charge is not an oxidation state: in a salt it's usually smaller, and in an alloy it also counts how the atoms share the space.", "Our own script averages the atoms' charges, and gives any maximum of the density on a bond between two like atoms of a non-metal or metalloid to those atoms.", "Electrons between the atoms, as in an electride, count as an atom's unless the density has a maximum there."], "values": {"mean_charges_e": {"La": 1.6, "Rh": -0.65, "Ge": 0.16}, "charges_of_unlike_sites_e": {"Ge1": 0.09, "Ge2": 0.2}, "mean_basin_volumes_Å3": {"La": 20.6, "Rh": 17.9, "Ge": 17.4}}, "structure": {"cell": {"a": 6.638, "c": 8.938}, "sites": [["La", "2a", 0, 0, 0], ["Rh", "8i", 0.1768, 0.1768, 0.4071], ["Ge", "4c", 0, 0.5, 0], ["Ge", "8i", 0.1767, 0.1767, 0.6899]], "relaxed_in": "r²SCAN", "starting_structure": "a calculated one from the Open Quantum Materials Database"}, "ground_state": {"method": "r²SCAN", "program": "our DFT code", "energy_above_hull_meV_per_atom": 44, "magnetic_order": "none"}, "run_times": {"this_property": ["Our DFT code, r²SCAN single point with Bader charges (11 atoms, 432 k-points): 49 s on 4 vCPUs (AMD EPYC)."]}}